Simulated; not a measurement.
{"formula": "AgZnGaS3", "space_group": "Cm", "property": "point defect", "of": {"defect": "S vacancy", "site": ["S", "2a", 0.4986, 0, 0.6981]}, "method": {"name": "DD-RSH-CAM supercell at one k-point, with the atoms held where r²SCAN left them after a search in PBEsol, and corrected for its size", "program": "VASP 6.6.1, with our DFT code for the band gap and the permittivities, and pydefect 0.10.1 for the correction", "known_error": "Seven anion vacancies' levels were 0.2 eV from measured ones on average."}, "notes": ["Charges from +2 to 0 were calculated, in a supercell of 48 atoms whose images lie 9.5 Å apart. There, at one mean-value k-point, away from Γ, VASP relaxed nine defect structures with PBEsol, and then, with r²SCAN, the best at each charge that the defect held. A relaxation stops, often at its first step in the second functional, once it is predicted to gain under 4 meV more in the first or 8 meV in the second, and that gain is counted. One that runs out of steps may have up to 50 meV left. The size correction (after Kumagai and Oba) uses a static permittivity of 8.6 to 9.4 by axis. Of three sites it is on the one that is lowest at a charge of +2, by 0.50 and 0.73 eV in PBEsol. Its other charges were started only there, and on another site its levels may differ.", "VASP then ran DD-RSH-CAM on four of the defect's structures and on the perfect cell, with the atoms held. Those are the states that were stable in r²SCAN or might become so, and the hybrid hasn't tested any other charge. The valence-band top is the perfect cell's highest level, moved by r²SCAN's step from its k-point to the true top, and the gap of 2.5 eV is DD-RSH-CAM's by our DFT code. DD-RSH-CAM's share of exact exchange falls from 100% at short range to 17% at long range, which is the inverse of the crystal's electronic permittivity, and is half way between at 0.4 Å.", "The remaining notes are on the crystal's structure and ground state.", "r²SCAN puts Cu's and Ag's filled d levels too high, so such a compound's gap is typically 0.6 to 1.1 eV too narrow, and can close."], "caution": "Some of these results are doubtful; see the notes after them.", "values": {"host_band_gap_eV": 2.45, "stable_charges": [2, 0], "further_charges_may_be_stable": true, "transition_levels": [{"charges": "+2/0", "above_valence_band_eV": 0.8, "below_conduction_band_eV": 1.66}]}, "structure": {"cell": {"a": 12.933, "b": 3.798, "c": 5.666, "beta": 115.86}, "sites": [["Ag", "2a", 0, 0, 0], ["Zn", "2a", 0.3326, 0, 0.3155], ["Ga", "2a", 0.6638, 0, 0.6643], ["S", "2a", 0.1777, 0, 0.4378], ["S", "2a", 0.4986, 0, 0.6981], ["S", "2a", 0.8182, 0, 0.0662]], "relaxed_in": "r²SCAN", "starting_structure": "a calculated one, made by putting other elements into a structure from the Materials Project or the Crystallography Open Database and relaxing it with the learned potential PET-OMat"}, "ground_state": {"method": "r²SCAN", "program": "our DFT code", "energy_above_hull_meV_per_atom": 22, "magnetic_order": "none"}, "notes_on_the_results": {"notes": ["As the Fermi level rises through the gap, the defect's charge seems to go from +2 to 0. (+2/0) lies 0.80 eV above the valence-band top and 1.66 eV below the conduction-band bottom. It takes more than one electron at once (negative U), and there the charge +1 lies 0.35 eV higher. No negative state was found to be stable in the gap.", "Counting from the valence-band top, the study from r²SCAN's energies, in HSE06's gap of 1.9 eV, has (+2/0) at 0.34 eV. That puts (+2/0) 1.60 eV below HSE06's conduction-band bottom.", "At a charge of +2, its nearest Ga (at first 2.23 Å away) moves about 0.75 Å outwards, its nearest Zn (at first 2.29 Å away) moves about 0.65 Å outwards, and its 2 nearest Ag (at first 2.55 Å away) move about 0.5 Å outwards. At a charge of 0, its nearest Ga (at first 2.23 Å away) moves about 0.5 Å inwards, its nearest Zn (at first 2.29 Å away) moves about 0.6 Å outwards, and its 2 nearest Ag (at first 2.55 Å away) move about 0.8 Å inwards.", "No run was made at a negative charge, since the search stops where PBEsol shows no level of the defect's own for more electrons, so such a state isn't ruled out.", "The study in r²SCAN has these doubts, which the hybrid hasn't tested. A separate search, for the crystal's doping limits, found this defect lower, with a formation energy at the valence-band top of 3.19 eV at a charge of −1, though perhaps on another site. So a stable charge or a level may be missing or wrong here."]}, "run_times": {"this_property": ["Our DFT code, r²SCAN DFPT permittivity and Born charges with their ground state (6 atoms, 200 k-points, 1,372-point k-mesh for the density and further k-points of its own for the field's response): 51 s on 16 vCPUs (AMD EPYC).", "Our DFT code, RPA@r²SCAN dielectric matrix at one q-point with its ground state (6 atoms, 6 k-points, 1,124 empty bands, 150 eV screening cutoff): 25 s on 16 vCPUs (Intel Xeon).", "Our DFT code, DD-RSH-CAM single point (6 atoms, 135 k-points): 2.5 min on 16 vCPUs (Intel Xeon).", "Our DFT code, DD-RSH-CAM's screened stand-in single point with band energies (6 atoms, 135 k-points, bands at 1 k-point): 59 s on 16 vCPUs (Intel Xeon).", "Our DFT code, r²SCAN single point (6 atoms, 64 k-points): 4 s on 4 vCPUs (AMD EPYC 9R45).", "Our DFT code, HSE06 single point with band energies (6 atoms, 135 k-points, bands at 1 k-point): 69 s on 16 vCPUs (Intel Xeon).", "Our DFT code, r²SCAN single point with band energies (6 atoms, 135 k-points, bands at 4 k-points): 13 s on 4 vCPUs (Intel Xeon).", "Our DFT code, r²SCAN DFPT Γ-point phonons, permittivity and Born charges with their ground state (6 atoms, 200 k-points, 1,372-point k-mesh for the density and further k-points of its own for the field's response): 49 s on 16 vCPUs (AMD EPYC).", "pydefect, finite-size charge corrections, 14 runs: 2 to 5 s each on 4 vCPUs (AMD EPYC), summing to 41 s.", "Its runs, timed or not, include those on the perfect crystal, and the semilocal search for the defect's structures."]}}